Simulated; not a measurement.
{"formula": "MgZnTe2", "space_group": "P3m1", "property": "Seebeck coefficient against doping and temperature", "of": {"carriers": "holes"}, "method": {"name": "Boltzmann equation at a constant relaxation time, on r²SCAN's bands with spin–orbit coupling and without rVV10", "program": "The DFT code and BoltzTraP2 26.3.1", "known_error": "In our only tests with gaps over 1 eV in r²SCAN, on three oxides and TiCoSb, whose gaps reach 2.2 eV, it fell short of all 14 measured coefficients, typically by a third."}, "notes": ["BoltzTraP2 interpolated the bands from 86 k-points that symmetry leaves distinct, and misses further points near the edges by about 1 meV.", "Each mass is that of one parabolic band with as many holes and the same conductivity or Seebeck coefficient.", "The values without an axis are for grains of all orientations side by side.", "While one sign of carrier conducts, the coefficient depends on how the relaxation time changes with energy, and not on its length. The second set of values has scattering in proportion to the density of states, which in doped crystals missed measurements by more, nearly always falling short, and sometimes had the wrong sign.", "Doping only moves the Fermi level in the static crystal's bands, which is crude at 10²¹ per cm³. Phonon drag and polarons are left out, and whether the crystal can be so doped or so heated isn't calculated.", "The remaining notes are on the crystal's structure and ground state.", "The gap in r²SCAN+rVV10 is typically 20 to 30% too narrow, by our tests.", "With spin–orbit coupling a gap in r²SCAN+rVV10 is usually too narrow, so it needn't be nearer the real one than the gap without."], "caution": "Some of these results are doubtful; see the notes after them.", "structure": {"cell": {"a": 4.411, "c": 7.3}, "sites": [["Mg", "1a", 0, 0, 0], ["Zn", "1b", "1/3", "2/3", 0.4986], ["Te", "1a", 0, 0, 0.3829], ["Te", "1b", "1/3", "2/3", 0.8605]], "relaxed_in": "r²SCAN+rVV10", "starting_structure": "a calculated one from the Alexandria database"}, "values": {"net_doping_per_cm3": [1e+18, 1e+19, 1e+20, 1e+21], "seebeck_coefficient_microvolt_per_K": {"300 K": [439, 254, 126, 34], "600 K": [578, 383, 206, 68], "900 K": [646, 449, 259, 99]}, "seebeck_coefficient_with_scattering_by_density_of_states_microvolt_per_K": {"300 K": [341, 157, 59, 17], "600 K": [474, 281, 126, 35], "900 K": [553, 358, 180, 53]}, "seebeck_coefficient_by_axis_microvolt_per_K": {"a": {"300 K": [428, 242, 117, 35], "600 K": [568, 373, 200, 69], "900 K": [640, 443, 256, 100]}, "c": {"300 K": [506, 317, 155, 33], "600 K": [616, 418, 226, 65], "900 K": [663, 465, 269, 94]}}, "conductivity_over_relaxation_time_1e18_per_ohm_m_s": {"300 K": [0.043, 0.41, 3.3, 28], "600 K": [0.034, 0.34, 3.2, 27], "900 K": [0.031, 0.31, 3.0, 26]}, "conductivity_over_relaxation_time_by_axis_1e18_per_ohm_m_s": {"a": {"300 K": [0.056, 0.52, 3.8, 31], "600 K": [0.04, 0.4, 3.6, 30], "900 K": [0.035, 0.35, 3.4, 29]}, "c": {"300 K": [0.018, 0.18, 2.2, 23], "600 K": [0.022, 0.22, 2.3, 22], "900 K": [0.023, 0.23, 2.3, 21]}}, "undoped_seebeck_coefficient_microvolt_per_K": {"900 K": -622}, "undoped_seebeck_coefficient_with_scattering_by_density_of_states_microvolt_per_K": {"900 K": -900}, "undoped_seebeck_coefficient_by_axis_microvolt_per_K": {"a": {"900 K": -641}, "c": {"900 K": -550}}, "undoped_conductivity_over_relaxation_time_1e18_per_ohm_m_s": {"900 K": 0.00019}, "undoped_conductivity_over_relaxation_time_by_axis_1e18_per_ohm_m_s": {"a": {"900 K": 0.00023}, "c": {"900 K": 0.00012}}, "undoped_carriers_of_each_sign_per_cm3": {"900 K": 1000000000000000.0}, "fermi_level_below_the_valence_band_top_eV": {"300 K": [-0.06, 0.0, 0.09, 0.32], "600 K": [-0.2, -0.08, 0.06, 0.31], "900 K": [-0.37, -0.19, 0.01, 0.3]}, "conductivity_mass_in_electron_masses": {"300 K": [0.65, 0.69, 0.86, 1.0], "600 K": [0.82, 0.83, 0.88, 1.0], "900 K": [0.9, 0.91, 0.93, 1.1]}, "seebeck_mass_in_electron_masses": {"300 K": [0.65, 0.7, 1.0, 1.1], "600 K": [0.96, 0.98, 1.1, 1.2], "900 K": [1.1, 1.1, 1.1, 1.2]}, "highest_power_factor_over_relaxation_time_1e10_W_per_m_K2_s": {"300 K": 5.7, "600 K": 17, "900 K": 28}, "doping_at_that_power_factor_per_cm3": {"300 K": 2e+20, "600 K": 3e+20, "900 K": 5e+20}, "seebeck_coefficient_at_that_power_factor_microvolt_per_K": {"300 K": 92, "600 K": 129, "900 K": 144}, "with_a_coefficient_of_at_least_100_microvolt_per_K": {"highest_power_factor_over_relaxation_time_1e10_W_per_m_K2_s": {"300 K": 5.7}, "doping_at_that_power_factor_per_cm3": {"300 K": 2e+20}, "seebeck_coefficient_at_that_power_factor_microvolt_per_K": {"300 K": 100}}, "gap_of_these_bands_eV": 1.6}, "ground_state": {"method": "r²SCAN+rVV10", "program": "dft", "energy_above_hull_meV_per_atom": 27, "magnetic_order": "none"}, "notes_on_the_results": {"notes": ["The bands have a gap of 1.60 eV, against a gap of 1.87 eV without spin–orbit coupling.", "Within 0.3 eV of their top, the valence bands have maxima at Γ (one valley) and at Γ (one valley, 0.09 eV lower).", "The undoped values hang on the gap, and the coefficient above all on the assumption that electrons and holes have the same relaxation time. At 900 K they hold only for a perfect crystal, since a real one's defects can outnumber so few carriers. At 900 K the coefficient can be tens of μV/K off, since the sums count no state over 18 kT from the Fermi level. At 300 and 600 K the gap is too wide for the sums to give them.", "The highest power factor is sought among the dopings of 10¹⁷ to 10²¹ per cm³ that give the coefficient the carriers' own sign, and leave the Fermi level within 0.5 eV of the gap. At 300 K its coefficient is under 100 μV/K in size, so the carriers' own conduction of heat would leave a poor thermoelectric.", "The remaining notes are on the crystal's structure and ground state.", "Another structure of this formula, one from Alexandria in space group I-42d, lies 11 meV per atom below the crystal."]}, "run_times": {"this_property": ["r²SCAN single point, 2 runs (4 atoms): 7 s (100 k-points) and 7 s (375 k-points) on 4 vCPUs (AMD EPYC).", "r²SCAN single point with band energies, 2 runs (4 atoms, 100 k-points): 6 s (bands at 7 k-points) and 8 s (bands at 68 k-points) on 4 vCPUs (AMD EPYC).", "r²SCAN+SOC single point with band energies, 4 runs (4 atoms, 100 k-points): from 16 s (bands at 6 k-points) to 36 s (bands at 44 k-points) on 4 vCPUs (Intel Xeon), summing to 1.7 min.", "BoltzTraP2, band interpolation and Boltzmann transport (4 atoms, 10 bands, 86 irreducible k-points): 16 s on 4 vCPUs (AMD EPYC).", "BoltzTraP2, band interpolation and search for valleys (4 atoms, 10 bands, 86 irreducible k-points): 11 s on 4 vCPUs (AMD EPYC).", "Together these used 10 vCPU-minutes."]}}